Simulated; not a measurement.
{"formula": "CdSb2", "space_group": "I4_122", "property": "dielectric response", "method": {"name": "r²SCAN perturbation theory for the field, and r²SCAN+rVV10 finite displacements for the vibrations, at 0 K", "program": "dft", "known_error": "In our tests against measurements, in r²SCAN, electronic permittivities of main-group and closed-shell compounds were typically 4% too high (65 crystals), and static ones from 20 to 40 were 16% off (20, mostly measured at room temperature)."}, "notes": ["The indices and the reflectance, at normal incidence, hold well below the gap and above the vibrations, and the polarisability is by Clausius and Mossotti's relation. A single permittivity is a mean over directions, and the single index and the reflectance follow from the mean electronic permittivity. The principal indices are listed lowest first, and the birefringence is their spread.", "Tensors have x along a and y in the plane of a and b, and a Born tensor is that of the atom at its site's listed position, with a row for each direction of the field.", "The listed frequencies are harmonic, at Γ and transverse, with each degenerate set given once. Stability away from Γ wasn't calculated.", "The static permittivity is for a cell that keeps its shape, so it leaves out any part from a piezoelectric strain.", "The values leave out spin–orbit coupling."], "caution": "Some of these results are doubtful; see the notes after them.", "values": {"static_permittivity": 26.5, "electronic_permittivity": 18.4, "ionic_permittivity": 8.08, "refractive_index": 4.29, "principal_refractive_indices": [4.232, 4.232, 4.41], "birefringence": 0.179, "reflectance_below_the_gap": 0.387, "electronic_polarisability_Å3_per_formula_unit": 19.2, "static_permittivity_tensor": [[27.2, 0, 0], [0, 27.2, 0], [0, 0, 25.2]], "electronic_permittivity_tensor": [[17.9, 0, 0], [0, 17.9, 0], [0, 0, 19.4]], "born_charges_e": [{"site": "Cd", "mean": 2.81, "tensor": [[2.56, 1.36, 0], [1.36, 2.56, 0], [0, 0, 3.3]]}, {"site": "Sb", "mean": -1.4, "tensor": [[-0.72, 0, 0], [0, -1.84, -1.09], [0, -1.04, -1.65]]}], "infrared_active_frequencies_cm-1": [37, 56, 96, 136, 148, 167], "permittivity_that_each_adds": [4.01, 0.75, 0.73, 1.24, 1.16, 0.19], "other_optical_frequencies_cm-1": [71, 111, 127, 151, 180], "highest_polar_longitudinal_frequency_cm-1": 169}, "structure": {"cell": {"a": 8.652, "c": 5.04}, "sites": [["Cd", "4a", 0, 0, 0], ["Sb", "8f", 0.4569, 0.25, 0.125]], "relaxed_in": "r²SCAN+rVV10", "starting_structure": "a calculated one from the Alexandria database"}, "ground_state": {"method": "r²SCAN+rVV10", "program": "dft", "energy_above_hull_meV_per_atom": 20, "magnetic_order": "none"}, "notes_on_the_results": {"notes": ["The least direct gap is only 0.53 eV in r²SCAN, whose gaps are usually too narrow, so the electronic permittivity and the figures that follow from it may be too large. In our tests r²SCAN's ε∞ was 7% above measurement in GaAs, but 29% in Cu₂O, whose band edge has d states.", "Of the 8.08 that the ions add to the mean permittivity, 4.01 comes from the vibration at 37 cm⁻¹ (kinetic energy 57% Cd and 43% Sb), 1.24 from that at 136 cm⁻¹ (78% Sb and 22% Cd) and 1.16 from that at 148 cm⁻¹ (56% Sb and 44% Cd). The polar vibrations' mean frequency, weighted by what each adds and taken over inverse squares, is 49 cm⁻¹.", "The lowest optical vibration's kinetic energy is 57% Cd and 43% Sb, and the highest one's 100% Sb.", "With so narrow a gap the electronic permittivity can be far off.", "The remaining notes are on the crystal's structure and ground state.", "In r²SCAN+rVV10, a gap as narrow as this crystal's is often half the real one, or less."]}, "run_times": {"this_property": ["r²SCAN+rVV10 finite-difference Γ-point phonons with their ground state (6 atoms, 180 k-points): 34 s on 16 vCPUs (AMD EPYC).", "r²SCAN DFPT permittivity and Born charges with their ground state (6 atoms, 180 k-points, 1,215-point k-mesh for the density and further k-points of its own for the field's response): 44 s on 16 vCPUs (AMD EPYC).", "Together these used 21 vCPU-minutes."]}}